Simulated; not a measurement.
{"formula": "DyCuGe", "space_group": "P6_3mc", "property": "sound speeds, the Debye temperature, and rough estimates of the thermal conductivity", "method": {"name": "Christoffel's equation for sound, starting from the crystal as relaxed in r²SCAN", "program": "dft", "run_in": "r²SCAN", "by_quantity": ["Debye temperature, longitudinal speed of sound, transverse speed of sound: r²SCAN, from the elastic constants"], "in_general": "The elastic constants, from strained cells in the ground state's own method, give the speeds and the Debye temperature. Cahill's model gives the conductivity of a glass, and Slack's formula a rough one for the crystal, with no scattering calculated and the anharmonicity guessed from Poisson's ratio. In our test on 51 measured crystals, with r²SCAN's elastic constants, Slack's was typically off by a factor of 2.6, either way. The ground state's own program gives the stresses. Our own scripts fit the elastic constants to them, and apply the published formulas.", "caveats": ["Our PAW files hold the 4f electrons of Dy in the core, as those of a trivalent ion, so its 4f moments and levels are left out unless a method treats that shell by name."]}, "values": {"longitudinal_sound_speed_of_a_polycrystal_in_km/s": 4.36, "shear_sound_speed_of_a_polycrystal_in_km/s": 2.53, "Debye_mean_of_the_sound_speeds_in_km/s": 2.76, "highest_sound_speed_in_any_direction_in_km/s": 4.85, "lowest_sound_speed_in_any_direction_in_km/s": 1.83, "acoustic_impedance_of_a_polycrystal_in_MRayl": 38.5, "Debye_temperature_from_the_elastic_constants_in_K": 309, "least_lattice_thermal_conductivity_at_300_K_by_Cahill's_model_in_W/(m_K)": 0.69, "lattice_thermal_conductivity_at_300_K_by_Slack's_formula_in_W/(m_K)": null}, "structure": {"cell": {"a": 4.212, "c": 7.305}, "sites": [["Dy", "2a", 0, 0, 0], ["Cu", "2b", "1/3", "2/3", 0.2231], ["Ge", "2b", "1/3", "2/3", 0.7708]], "relaxed_in": "r²SCAN", "starting_structure": "a calculated one from the Materials Project"}, "notes_on_the_results": {"notes": ["Sound, from the elastic constants by the DFT code's r²SCAN: in a polycrystal 4.36 km/s lengthwise and 2.53 in shear, from a bulk modulus of 92.5 GPa, a shear modulus of 56.5 GPa and a density of 8.84 g/cm³. Its acoustic impedance is 38.5 MRayl.", "The three waves' speeds in km/s are 4.84, 2.89 and 2.83 along a; 3.13, 2.89 and 2.89 along c. Over all directions they range from 1.83 to 4.85.", "Debye temperature: 309 K, from a mean speed of 2.76 km/s, which is over the single crystal's directions and weights the slowest waves most.", "Cahill's model gives 0.69 W/(m K) at 300 K for the conductivity that its lattice would have as a glass, which is roughly the least that it could have.", "In r²SCAN it is a metal, whose electrons carry and scatter heat, so Slack's estimate is left out."]}, "run_times": {"this_calculation": ["r²SCAN relaxation in a fixed cell for the elastic constants, 4 runs (6 atoms, 2,560 k-points): from 64 s to 3.8 min (both of those: 5 steps) on 16 vCPUs (AMD EPYC), summing to 9.2 min."]}}